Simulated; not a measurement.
{"formula": "Hf3GeO8", "space_group": "P-43m", "property": "orbital make-up of the electronic states", "method": {"name": "r²SCAN, with Löwdin's projections of the states", "program": "our DFT code", "known_error": "In our tests on 61 crystals, our DFT code and VASP agreed within 0.05 eV on a centre and 1 point on a share nine times in ten, but another choice of orbitals often changes a share by 10 to 60% of itself, and typically moves a centre by 0.1 eV, or by 0.3 for an early metal's d and 0.7 for a metal's p."}, "notes": ["Our DFT code projects the states on free atoms' orbitals, made orthogonal by Löwdin's method, and our own script averages over energy, so counts and shares are approximate.", "A shell's centre is the mean energy of the middle 80% of its filled states, over all its element's atoms, and its marks are the means around their 10% and 90% points. Its count includes its share of the bonds, so a formally empty shell has one too.", "What a shell has below the lowest energy that is counted, as in the 2s bands of N, O and F, is left out, so its count can be short.", "Energies are from the valence-band top, and states are counted down to −12 eV, or −17 for Ge 4s. A shell may have gaps between its marks, so its centre is a mean and needn't be a level. Weight in a distant band can pull a mark far out, and the centre too.", "The shares of the highest filled and the lowest empty state are means over any states that are degenerate with them. Those within 0.3 eV can differ, since a flatter band nearby can outweigh that state.", "The rest of the states lies in shells that aren't named, such as most elements' outer s, or in no orbital, as between the atoms. Most metals' empty p shells aren't projected on, so their neighbours' counts and shares take in part of that weight.", "These states are calculated without spin–orbit coupling, which would split Hf 5d.", "The remaining notes are on the crystal's structure and ground state.", "The gap in r²SCAN is typically 20 to 30% too narrow, by our tests."], "structure": {"cell": {"a": 5.036}, "sites": [["Hf", "3c", 0, 0.5, 0.5], ["Ge", "1a", 0, 0, 0], ["O", "4e", 0.2043, 0.2043, 0.2043], ["O", "4e", 0.6997, 0.6997, 0.6997]], "relaxed_in": "r²SCAN", "starting_structure": "a calculated one from the Alexandria database"}, "values": {"filled_shells": {"Hf 5d": {"electrons_per_atom": 1.6, "centre_eV": -3.35, "lower_mark_eV": -5.3, "upper_mark_eV": -1.3}, "Ge 4s": {"electrons_per_atom": 0.6, "centre_eV": -7.21, "lower_mark_eV": -7.6, "upper_mark_eV": -4.4}, "Ge 4p": {"electrons_per_atom": 0.9, "centre_eV": -4.5, "lower_mark_eV": -5.5, "upper_mark_eV": -2.2}, "O 2p": {"electrons_per_atom": 5.0, "centre_eV": -2.55, "lower_mark_eV": -5.1, "upper_mark_eV": -0.6}}, "shares_within_0.3_eV_of_the_valence_band_top_percent": {"O 2p": 97, "Hf 5d": 1, "the rest": 2}, "shares_within_0.3_eV_of_the_conduction_band_bottom_percent": {"Hf 5d": 80, "O 2p": 15, "the rest": 5}, "shares_of_the_highest_filled_state_percent": {"O 2p": 98, "the rest": 1}, "shares_of_the_lowest_empty_state_percent": {"Hf 5d": 79, "O 2p": 14, "the rest": 7}}, "ground_state": {"method": "r²SCAN", "program": "our DFT code", "energy_above_hull_meV_per_atom": 13, "magnetic_order": "none"}, "run_times": {"this_property": ["Our DFT code, r²SCAN single point with density of states (12 atoms, 5×5×5 k-mesh, 11×11×11 k-mesh for the density of states): 7 s on 16 vCPUs (AMD EPYC)."]}}